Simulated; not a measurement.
{"formula": "La4Rh", "space_group": "Pm", "property": "core-level shift in X-ray photoemission", "of": {"line": "Rh 3d", "reference": "rhodium, in space group 225"}, "method": {"name": "r²SCAN without spin–orbit coupling, with a core electron lifted to the Fermi level on one atom in a supercell of 60 atoms, and the valence electrons relaxed (ΔSCF). Our own script subtracts the reference crystal's result", "program": "VASP 6.6.1", "known_error": "Our only tests on magnets were ten lines of Fe, Co, Ni, NiO, Co₃Sn₂S₂, CuBi₂O₄ and VN (to which r²SCAN gives moments), of which divalent Cu's lay 1.5 eV below the measured one, and the others from 0.7 below to 0.4 above, while in ionic oxides without moments most lines were about 1 eV too high."}, "notes": ["The sites of Rh are numbered as the structure lists them, and a value without a site is the mean over its atoms.", "A positive shift is a higher binding energy than the reference's. The initial-state part is from the level's depth in the ground state, and the screening part is positive where the hole is screened less well than in the reference. Satellites, vibrations and surfaces are left out.", "The level's depth is from the crystal's own cell, and the screening part from two runs of the supercell with the same settings, with the hole and without. There the hole's atom is a species of its own, and the others may have softer PAW files.", "The reference was calculated at its measured structure."], "caution": "The crystal's structure or ground state is in some doubt; see the notes after the results.", "structure": {"cell": {"a": 6.635, "b": 10.325, "c": 7.3, "beta": 90.53}, "sites": [["La", "1a", 0, 0, 0], ["La", "1a", 0.193, 0, 0.5024], ["La", "1b", 0.5041, 0.5, 0.5572], ["La", "1b", 0.6864, 0.5, 0.0788], ["La", "2c", 0.0084, 0.3191, 0.7113], ["La", "2c", 0.1739, 0.3189, 0.2136], ["La", "2c", 0.5197, 0.1776, 0.8751], ["La", "2c", 0.6728, 0.1815, 0.3728], ["Rh", "1a", 0.4172, 0, 0.17], ["Rh", "1a", 0.7719, 0, 0.67], ["Rh", "1b", 0.9299, 0.5, 0.4173]], "relaxed_in": "r²SCAN", "starting_structure": "a guess, made by putting other elements into another crystal's structure, and relaxing or resizing it with learned potentials"}, "values": {"binding_energy_from_the_fermi_level_eV": 307.03, "binding_energy_shift_eV": -0.17, "initial_state_part_eV": -0.58, "screening_part_eV": 0.41, "binding_energy_from_the_fermi_level_by_site_eV": {"Rh1": 306.98, "Rh2": 307.01, "Rh3": 307.11}, "binding_energy_shift_by_site_eV": {"Rh1": -0.22, "Rh2": -0.19, "Rh3": -0.09}, "initial_state_part_by_site_eV": {"Rh1": -0.63, "Rh2": -0.6, "Rh3": -0.5}, "screening_part_by_site_eV": {"Rh1": 0.41, "Rh2": 0.41, "Rh3": 0.41}, "counted_from": "the Fermi level", "reference_counted_from": "the Fermi level"}, "ground_state": {"method": "r²SCAN", "program": "our DFT code", "energy_above_hull_meV_per_atom": 21, "magnetic_order": "ferromagnetic", "kind_of_order_is_decided_in_this_method": false}, "notes_on_the_results": {"notes": ["The spins were started in the crystal's ferromagnetic order. The reference, rhodium, is calculated with no moments allowed, so any shift includes what the moments themselves do.", "The remaining notes are on the crystal's structure and ground state.", "The magnetic order is undecided, since the lowest states are too close to rank with confidence. DFT often gives a metal weak moments that the real one lacks, so this one's may not be real."]}, "run_times": {"this_property": ["VASP, r²SCAN ground state with its core levels, 2 runs: 19 s (1 atom, 25×25×25 k-mesh) and 4.0 h (15 atoms, 180 k-points, spin-polarised) on 16 vCPUs.", "VASP, r²SCAN ΔSCF core-level binding energy from a ground state and a core-hole run, 4 runs: from 7.0 min (27 atoms, 4×4×4 k-mesh) to 4.2 h (60 atoms, 16 k-points, spin-polarised) on 16 vCPUs (AMD EPYC), summing to 11 h.", "Together these used 237 vCPU-hours.", "Its runs, timed or not, include those on its reference."]}}